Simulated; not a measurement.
{"formula": "Nb6FeGa2", "space_group": "P-62m", "property": "orbital make-up of the electronic states", "method": {"name": "r²SCAN, with Löwdin's projections of the states", "program": "our DFT code", "known_error": "In our tests on 61 crystals, our DFT code and VASP agreed within 0.05 eV on a centre and 1 point on a share nine times in ten, but another choice of orbitals often changes a share by 10 to 60% of itself, and typically moves a centre by 0.1 eV, or by 0.3 for an early metal's d and 0.7 for a metal's p."}, "notes": ["Our DFT code projects the states on free atoms' orbitals, made orthogonal by Löwdin's method, and our own script averages over energy, so counts and shares are approximate.", "A shell's centre is the mean energy of the middle 80% of its filled states, over all its element's atoms, and its marks are the means around their 10% and 90% points. Its count includes its share of the bonds, so a formally empty shell has one too.", "Energies are from the Fermi level, and states are counted down to −12 eV, or −17 for Nb 4d, Ga 4s and Ga 4p. A shell may have gaps between its marks, so its centre is a mean and needn't be a level. Weight in a distant band can pull a mark far out, and the centre too.", "Densities of states are of both spins, and are converged to about 5%, except beside narrow peaks and in dips. Those at the Fermi level are averaged over about 0.1 eV, so beside a steep edge they take in its tail.", "The rest of the states lies in shells that aren't named, such as most elements' outer s, or in no orbital, as between the atoms. Most metals' empty p shells aren't projected on, so their neighbours' counts and shares take in part of that weight.", "The remaining notes are on the crystal's structure and ground state.", "r²SCAN puts the magnetic metals Cr, Fe and Co too low in energy beside many of their compounds, so one that has been made can seem unstable, most of all where that element is among its competing phases.", "r²SCAN can give a metal moments that are too large, or that the real one lacks, and can choose the wrong order."], "structure": {"cell": {"a": 7.203, "c": 3.341}, "sites": [["Nb", "3f", 0.4128, 0, 0], ["Nb", "3g", 0.7469, 0, 0.5], ["Fe", "1a", 0, 0, 0], ["Ga", "2d", "1/3", "2/3", 0.5]], "relaxed_in": "r²SCAN", "starting_structure": "a calculated one from the Alexandria database"}, "values": {"filled_shells": {"Nb 4d": {"electrons_per_atom": 4.2, "centre_eV": -1.95, "lower_mark_eV": -4.2, "upper_mark_eV": -0.5}, "Fe 3d": {"electrons_per_atom": 6.8, "centre_eV": -2.25, "lower_mark_eV": -3.4, "upper_mark_eV": -0.7}, "Ga 4s": {"electrons_per_atom": 1.0, "centre_eV": -6.9, "lower_mark_eV": -8.2, "upper_mark_eV": -3.4}, "Ga 4p": {"electrons_per_atom": 2.3, "centre_eV": -2.52, "lower_mark_eV": -4.8, "upper_mark_eV": -0.8}}, "states_at_the_fermi_level_per_eV_per_atom": 0.6, "mean_states_per_eV_per_atom_in_ranges_from_the_fermi_level": {"−1.5 to 0 eV": 1.07, "−0.3 to 0 eV": 0.7, "0 to 0.3 eV": 0.53, "0 to 1.5 eV": 0.71}, "shares_at_the_fermi_level_percent": {"Nb 4d": 73, "Fe 3d": 13, "Ga 4p": 6, "the rest": 8}, "states_at_the_fermi_level_per_eV_per_atom_of_its_element": {"Nb 4d": 0.66, "Fe 3d": 0.69, "Ga 4s": 0.011, "Ga 4p": 0.16}}, "ground_state": {"method": "r²SCAN", "program": "our DFT code", "energy_above_hull_meV_per_atom": 53, "magnetic_order": "ferromagnetic"}, "notes_on_the_results": {"notes": ["Within 1.5 eV of the Fermi level the density of states, per eV and atom and averaged over about 0.1 eV, is highest (1.37) at −1.10 eV. Within 1.5 eV of the Fermi level it is lowest (0.51) at +0.65 eV."]}, "run_times": {"this_property": ["Our DFT code, r²SCAN single point with density of states, 2 runs (9 atoms, 2,420-point k-mesh for the density of states, spin-polarised): 49 s (396 k-points) and 2.1 min (1,296 k-points) on 16 vCPUs (AMD EPYC)."]}}